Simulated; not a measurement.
{"formula": "La3NiAu", "space_group": "C2/m", "property": "electric field gradients and quadrupole couplings", "method": {"name": "r²SCAN", "program": "our DFT code", "known_error": "These runs use our DFT code's usual PAW data, as the ground state did."}, "notes": ["The gradients are for atoms at rest. Vzz is the tensor's principal value of largest size. A coupling is the size of eQVzz/h, for the isotope's tabulated quadrupole moment Q (Stone, IAEA, INDC(NDS)-0833, 2021). A site's number counts its element's sites in the structure's order.", "Spin–orbit coupling is left out, which can move the gradients at and beside Au. In our tests it moved some heavy elements' by next to nothing, and Bi's in Bi₂Se₃ by over half.", "At La1, La2, La3 and Ni, a coarser mesh of k-points may change the gradient by up to a quarter, or by 0.04 × 10²¹ V/m² where it is small.", "The gradients are those of the magnetic state, whose order, uneven filling of the orbitals or slight distortion can give a site a gradient or an asymmetry that the structure's symmetry forbids. Where it makes a site's atoms differ, the largest is given. An NQR line leaves out the hyperfine field of that order, which would split it."], "caution": "Some of these results are doubtful; see the notes after them.", "values": {"sites": {"La1": {"Vzz_1e21_V_per_m2": 6.2, "asymmetry": 0.07, "isotope": "139La", "quadrupole_coupling_size_MHz": 30.9, "highest_NQR_line_MHz": 6.61}, "La2": {"Vzz_1e21_V_per_m2": 3.59, "asymmetry": 0.61, "isotope": "139La", "quadrupole_coupling_size_MHz": 17.9, "highest_NQR_line_MHz": 3.69}, "La3": {"Vzz_1e21_V_per_m2": -2.1, "asymmetry": 0.8, "isotope": "139La", "quadrupole_coupling_size_MHz": 10.5, "highest_NQR_line_MHz": 2.09}, "Ni": {"Vzz_1e21_V_per_m2": -7.74, "asymmetry": 0.71, "isotope": "61Ni", "quadrupole_coupling_size_MHz": 30.3, "highest_NQR_line_MHz": 16.4}, "Au": {"Vzz_1e21_V_per_m2": -19.5, "asymmetry": 0.59, "Vzz_axis": "at 77° to its shortest bond (to La)", "isotope": "197Au", "quadrupole_coupling_size_MHz": 258, "highest_NQR_line_MHz": 136}}}, "structure": {"cell": {"a": 16.359, "b": 4.023, "c": 8.595, "beta": 94.76}, "sites": [["La", "4i", 0.0497, 0, 0.3115], ["La", "4i", 0.2395, 0, 0.7019], ["La", "4i", 0.3924, 0, 0.0366], ["Ni", "4i", 0.213, 0, 0.0698], ["Au", "4i", 0.4033, 0, 0.4199]], "relaxed_in": "r²SCAN", "starting_structure": "a calculated one from the Alexandria database"}, "ground_state": {"method": "r²SCAN", "program": "our DFT code", "energy_above_hull_meV_per_atom": 17, "magnetic_order": "ferromagnetic", "kind_of_order_is_decided_in_this_method": false}, "notes_on_the_results": {"notes": ["By Löwdin's projections in our DFT code, Au's d orbitals hold 9.58 electrons, and dxy + dx²−y² − (dxz + dyz)/2 − dz² is −0.01, with z along the axis of Vzz. These counts move charge from anions to cations, so they compare only between sites with like neighbours, and to about 0.03 electron. A positive imbalance makes Vzz more positive, but uneven p orbitals, which aren't counted, often outweigh it.", "The gradient at Au is less sure than the known error says. Those of linear gold(I) were 11 to 38% too small, and those of square-planar gold(III) up to 1.9 mm/s off, most of all where the measured one is near zero.", "The gradient at Ni is less sure than the known error says. In our repeats of gradients over 0.3 × 10²¹ V/m² that passed our other checks, our DFT code's and VASP's sizes differed by over a quarter at 17 of 48 sites of Ni, against 4% of the sites of most other elements.", "Where the asymmetry is near 1, Vzz's sign and axis say little.", "The remaining notes are on the crystal's structure and ground state.", "The magnetic order is undecided, since a rougher run with opposed spins, which are slight within the atomic spheres, ended near or below parallel spins and wasn't followed up. DFT often gives a metal weak moments that the real one lacks, so this one's may not be real."]}, "run_times": {"this_property": ["Our DFT code, r²SCAN single point with electric field gradients (10 atoms, 1,470 k-points, spin-polarised): 9.8 min on 16 vCPUs (Intel Xeon).", "Our DFT code, r²SCAN single point with electric field gradients on a coarser k-mesh as a check (10 atoms, 768 k-points, spin-polarised): 7.0 min on 16 vCPUs (Intel Xeon).", "Our DFT code, r²SCAN single point (10 atoms, 360 k-points, spin-polarised): 97 s on 16 vCPUs (AMD EPYC).", "Together these used 4.9 vCPU-hours."]}}